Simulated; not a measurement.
{"formula": "Y2Mg3Cu", "space_group": "R-3m", "property": "optical response and colour of a metal", "method": {"name": "r²SCAN", "program": "dft", "known_error": "In our tests on 21 metals, its reflectance near 633 nm missed the measured one by 4 percentage points in the median, but by 19 to 28 in copper, TiN and AuAl₂, and in an earlier test by 38 in VN."}, "notes": ["The spectrum is that of independent particles, without local fields or spin–orbit coupling. The free electrons' damping isn't calculated, but taken as 0.1 eV. The transitions between bands are smeared by 0.1 eV, and their lifetimes, which would smooth peaks and dips, are left out.", "A reflectance is a flat surface's at normal incidence, and the colour is that of its mirror reflection in daylight. They and ε are means over polarisations. The film is free-standing and has that mean ε, and the sunlight is AM1.5G. The sphere is far smaller than the wavelength, and a value for a range is a mean over photon energy. The dip is the lowest clear local minimum from 390 to 750 nm, and its place is only rough.", "The lowest plasmon is taken as the first energy at which ε₁ rises through zero with an ε₂ under 2, or under 5 if that zero is sharp. The strongest peak of energy loss can lie far higher. Over 8 eV ε₁ often grazes zero, so the plasmon can be many eV wide, and another zero could have counted. Its energy hasn't been tested against measurement."], "structure": {"cell": {"a": 5.857, "c": 14.091}, "sites": [["Y", "6c", 0, 0, 0.3736], ["Mg", "9d", 0.5, 0, 0.5], ["Cu", "3a", 0, 0, 0]], "relaxed_in": "r²SCAN", "starting_structure": "a calculated one from the Alexandria database"}, "values": {"unscreened_plasma_energy_of_free_electrons_eV": 3.52, "polarisation_of_plasmon_and_onset": "none, as they are those of the mean ε", "lowest_plasmon_eV": 11.6, "interband_onset_eV": null, "reflectance_percent": {"450 nm": 44, "550 nm": 53, "633 nm": 66, "650 nm": 67}, "permittivity_at_633_nm": {"ε1": -8.7, "ε2": 9.4}, "dip_in_reflectance": {"wavelength_nm": 440, "reflectance_percent": 43}, "interband_ε2": {"0.5 eV": 117, "0.75 eV": 68, "1 eV": 45, "1.25 eV": 26, "1.5 eV": 15, "2 eV": 8.8, "3 eV": 10, "5 eV": 4.8}, "plasmonic_quality_−ε1/ε2_at_633_nm": 0.93, "colour_CIELAB": {"L*": 79, "a*": 6, "b*": 11, "C*": 12}, "sunlight_absorbed_by_an_opaque_piece_percent": 33, "daylight_through_a_10_nm_film_percent": 43, "width_of_hyperbolic_range_eV": 0.0, "absorption_of_a_small_sphere_in_water_um2_per_um3": {"400 to 700 nm": 27, "700 to 1350 nm": 4.4}, "mean_interband_ε2_from_800_to_2500_nm": 49}, "ground_state": {"method": "r²SCAN", "program": "dft", "energy_above_hull_meV_per_atom": 80, "magnetic_order": "none"}, "notes_on_the_results": {"notes": ["With the transitions between bands, the lowest plasmon lies at 11.60 eV, where the mean ε₁ rises through zero and ε₂, with the free electrons' part, is 0.32.", "The mean ε₂ of the transitions between bands is already over 1 at 0.3 eV, the lowest energy that is looked at, so no onset is given. A clear window, in which it stays under 1 just above the plasmon, is looked for only where the plasmon lies under 5 eV.", "Between 0.5 and 5 eV, a small sphere of it in water absorbs with its most prominent peak at 4.92 eV, where its cross-section for each volume is 108 μm² per μm³ and ε is −2.6 + 4.1i for the polarisation that absorbs most. The sphere's plasmon needs ε₁ near −3.5 and a small ε₂.", "From 2.78 eV to 2.96 eV, ε₁ is negative for one polarisation and positive for another, and that is the widest of several such stretches. But to count as hyperbolic it has to be larger in size than ε₂ in both, and no such range is 0.05 eV wide. Within that stretch it comes nearest at 2.88 eV, where ε is 0.55 + 9.6i across c and −3.1 + 7.9i along c."]}, "run_times": {"this_property": ["r²SCAN single point with independent-particle optics (6 atoms, 432 k-points, 89 bands, k·p interpolation between the k-points): 51 s on 4 vCPUs (AMD EPYC)."]}}